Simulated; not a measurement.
{"formula": "Rb2WO4", "space_group": "C2/m", "property": "lattice thermal conductivity", "of": {"temperature_K": 600}, "method": {"name": "the phonons' Boltzmann equation with three-phonon, four-phonon and isotope scattering, and wave-like tunnelling between branches, on forces from r²SCAN", "program": "The DFT code, phono3py 4.13 and FourPhonon 1.3, with our own scripts for the force constants", "known_error": "In our tests near 300 K, some in PBEsol, crystals that were too anharmonic for this method or had imaginary modes came out at 0.3 to 4 times the measured value."}, "notes": ["An element's sites are numbered in the order in which the structure lists them.", "Wavevectors q are in the reciprocal axes of the conventional cell.", "The values leave out spin–orbit coupling.", "The remaining notes are on the crystal's structure and ground state.", "In a wide-gap oxide of Ti, V, Nb, Ta, Mo or W, the gap in r²SCAN is typically 0 to 15% below the measured edge of absorption, by our tests."], "caution": "Some of these results are doubtful; see the notes after them.", "values": {"conductivity_W_per_m_K": null}, "structure": {"cell": {"a": 12.874, "b": 6.27, "c": 7.874, "beta": 115.82}, "sites": [["Rb", "4i", 0.0104, 0, 0.2368], ["Rb", "4i", 0.3444, 0, 0.2553], ["W", "4i", 0.3257, 0, 0.7774], ["O", "4i", 0.1746, 0, 0.6258], ["O", "4i", 0.4097, 0, 0.6472], ["O", "8j", 0.1421, 0.2681, 0.0782]], "relaxed_in": "r²SCAN", "starting_structure": "a measured one from the Crystallography Open Database"}, "ground_state": {"method": "r²SCAN", "program": "dft", "energy_above_hull_meV_per_atom": 0, "magnetic_order": "none"}, "notes_on_the_results": {"notes": ["The conductivity isn't settled, since the calculation gives its phonons a mean width of 44.0% of their frequencies, counting none as over 100%, which is too wide for the method, whose limit is 8%. That width may be the method's error, since the crystal has stiff bonds, with phonons up to 937 cm⁻¹, and where such bonds swing, as in a molecular ion, this method can overstate four-phonon scattering. Without four-phonon scattering, whose calculated rates are unsure once they are so high, the mean width would be 7.9%. The fitted force constants give no imaginary phonon.", "The solution itself came to 0.49 W/(m K), as a mean over directions. That and the figures below may be far off, and count as no values. In our tests, crystals that were too anharmonic mostly came out at 0.4 to 0.9 times their measured conductivities, but CuI at 4 times. The force constants were fitted to the forces in 100 randomly displaced supercells, with Born charges found by perturbation theory with r²SCAN.", "By direction, the solution came to 0.49 W/(m K) along a, 0.49 along b and 0.50 along c.", "The heat capacity is 1.89 MJ/(m³ K). In displacements as large as classical thermal motion's, the cubic forces are 23% of the harmonic ones. The strongest bonds set that figure, which says little of a loosely held atom. Over all the modes, most of which carry little heat, the phonons' widths are on average 44.0% of their frequencies, and would be 7.9% without four-phonon scattering. Four-phonon collisions make 65% of the scattering of those that carry the heat.", "Half of the heat is carried by phonons below 27 cm⁻¹, and nine tenths below 318, in a spectrum that reaches 937 and whose widest gap runs from 352 to 819. Half is carried by free paths of over 1.1 nm, in modes that hold 0.80% of the heat capacity. Half is carried by phonons that are faster than 1.6 km/s, and half by those that live longer than 0.64 ps. These medians follow whichever modes still carry the heat, so more scattering can raise them.", "By frequency, in steps of 50 cm⁻¹ from zero, the shares of the heat are 73, 12, 3, 0, 0, 0 and 8%, with 3% above 350. By branch, counted from the lowest at each wavevector, the first 6 carry 19, 26, 25, 3, 2 and 1%, and the other 36 together 24%.", "These are the 8 modes with the largest shares of the heat on this mesh of 630 wavevectors, each with its number of equivalent wavevectors, its frequency, speed and lifetime, and their joint share: branch 3 at q = (1/5, 0, 0), ×2, 18 cm⁻¹, 3.1 km/s, 4.5 ps, 4.0%; branch 3 at q = (1/5, 0, −1/7), ×2, 19 cm⁻¹, 2.9 km/s, 4.2 ps, 3.6%; branch 2 at q = (1/5, 0, 0), ×2, 10 cm⁻¹, 2.5 km/s, 5.6 ps, 3.2%; branch 3 at q = (0, 0, 1/7), ×2, 24 cm⁻¹, 3.4 km/s, 2.5 ps, 2.9%; branch 3 at q = (0, 1/9, 1/7), ×4, 26 cm⁻¹, 3.0 km/s, 1.5 ps, 2.3%; branch 1 at q = (1/5, 1/9, 0), ×4, 11 cm⁻¹, 2.1 km/s, 2.9 ps, 2.2%; branch 3 at q = (0, 1/9, 0), ×2, 17 cm⁻¹, 2.8 km/s, 2.7 ps, 2.0%; branch 3 at q = (1/5, 1/9, −1/7), ×4, 24 cm⁻¹, 2.6 km/s, 1.4 ps, 1.7%. The modes nearest Γ also stand for the longer waves that the mesh misses, so their shares, and those of the lowest frequencies, depend on the mesh. The four-phonon rates are sampled at random, so the lifetime and share of a mode that is scattered mostly that way can be far off.", "It would be 82% higher without four-phonon scattering, the same with one isotope of each element, and the same by relaxation times. Tunnelling between modes gives 83% of it, or 0.41 W/(m K), which is left out of the shares of the heat above. Our own correction for the longest sound waves, which phono3py's mesh samples poorly, gives 2% of the conductivity. In grains of 100 nm, whose walls scatter every phonon, it is 0.49 W/(m K), or 100% as much. That includes 0.41 W/(m K) of tunnelling, which was calculated again with the walls' scattering added to the modes' widths. Of the heat in those grains, tunnelling aside, half is carried below 28 cm⁻¹ and nine tenths below 320, and the lowest three branches carry 68%. Tunnelling isn't calculated again for the mean values without four-phonon scattering and with one isotope of each element, but is held at 0.41 W/(m K).", "By the fitted force constants, the lowest optical mode at Γ is 38 cm⁻¹, moving the atoms mostly along b, with 56% of its kinetic energy on Rb (44% on Rb2 and 12% on Rb1), 28% on W and 16% on O (13% on O3); and the lowest mode of the waves that double the cell, at q = (0, 0, 1/2), is 15 cm⁻¹, moving the atoms mostly along a, with 43% of its kinetic energy on W, 40% on Rb (21% on Rb2 and 19% on Rb1) and 16% on O. Under 40 cm⁻¹ the fit can be off by tens of cm⁻¹, and can hide a weak instability. A mode can be low because its atoms are heavy, so these shares needn't show which atom is held most loosely.", "At 600 K its phonons are strongly damped. Heat then also shifts their frequencies, which is left out, and can change the value by a third or more. The widths and the four-phonon share may be too high, and the conductivity too low, since the crystal has stiff bonds, with phonons up to 937 cm⁻¹, and where such bonds swing, as in a molecular ion, this method can overstate four-phonon scattering.", "A separate calculation of its harmonic spectrum, by frozen waves, found no imaginary mode at its own wavevectors."]}, "run_times": {"this_property": ["Drawing of randomly displaced supercells: 1 s on 4 vCPUs (AMD EPYC).", "r²SCAN single point, 38 runs: from 12 s (42 atoms, 2 k-points) to 25 s (70 atoms, 2 k-points) on 4 vCPUs (AMD EPYC), summing to 13 min.", "r²SCAN single point, 66 runs: from 7 s (70 atoms, 4 k-points) to 18 s (70 atoms, 2×2×2 k-mesh) on 16 vCPUs (AMD EPYC), summing to 12 min.", "r²SCAN DFPT permittivity and Born charges with their ground state (14 atoms, 36 k-points, further k-points of its own for the field's response): 13 s on 16 vCPUs (AMD EPYC).", "phono3py and FourPhonon, phonon Boltzmann transport with three-phonon scattering and randomly sampled four-phonon processes, after a fit of force constants to given forces (14 atoms, 630 three-phonon q-points): 5.8 min on 16 vCPUs (AMD EPYC).", "Together these used 5.5 vCPU-hours."]}}